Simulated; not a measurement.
{"formula": "Ba3Sc4O9", "space_group": "R-3m", "property": "surface energy and band edges", "of": {"face": "(0 2 -2 7)", "termination": "Ba3Sc4O9, with Ba3Sc4O9 at 2.02 Å beneath it as cut"}, "method": {"name": "r²SCAN on a slab, with HSE06 for the band edges that are marked so", "program": "dft", "known_error": "In our tests on ten faces, ionisation energies were on average 0.4 eV off in HSE06 and 0.8 in r²SCAN, and up to 1.1 and 1.7 too low (MgO), and seven faces' affinities 0.3 and 0.4 eV off on average, and up to 0.9 and 1.2; the surface energy is untested."}, "notes": ["The band edges are the crystal's own, and leave out the face's states in the gap.", "The cut breaks 17.5 Ba–O (2.68 to 3.14 Å) and 8.8 Sc–O (2.06 to 2.25 Å) bonds per nm², for the two new faces together.", "The slab is bare and stoichiometric. A learned potential (PET-OMat) chose its cut and starting positions, from which r²SCAN relaxed it, with its middle held. A reconstruction may have been missed.", "The remaining notes are on the crystal's structure and ground state.", "The gap in r²SCAN is typically 20 to 30% too narrow, by our tests."], "caution": "Some of these results are doubtful; see the notes after them.", "structure": {"cell": {"a": 5.789, "c": 23.816}, "sites": [["Ba", "3a", 0, 0, 0], ["Ba", "6c", 0, 0, 0.4211], ["Sc", "6c", 0, 0, 0.1577], ["Sc", "6c", 0, 0, 0.2821], ["O", "9e", 0.5, 0, 0], ["O", "18h", 0.1614, 0.8386, 0.7769]], "relaxed_in": "r²SCAN", "starting_structure": "a calculated one, made by putting other elements into a structure from the Materials Project or the Crystallography Open Database and relaxing it with the learned potential PET-OMat", "slab": {"atoms": 144, "thickness_A": 18.2, "surface_cell": {"a": 5.79, "b": 19.93, "gamma": 81.7}}}, "values": {"surface_energy_J_per_m2": 1.09, "ionisation_energy_eV": 4.56, "electron_affinity_eV": 0.59, "ionisation_energy_hse06_eV": 5.18, "electron_affinity_hse06_eV": 0.23, "gap_at_face_eV": 2.78, "filled_surface_states_above_valence_top_eV": 0.57, "empty_surface_states_below_conduction_bottom_eV": 0.62, "tensile_surface_stress_averaged_over_directions_N_per_m": 1.2, "outer_atoms_move_out_from_slab_middle_A": {"O": {"least": -0.23, "greatest": 0.13}, "Sc": {"least": -0.22, "greatest": -0.05}, "Ba": {"least": -0.22, "greatest": 0.02}}}, "ground_state": {"method": "r²SCAN", "program": "dft", "energy_above_hull_meV_per_atom": 0, "magnetic_order": "none"}, "notes_on_the_results": {"notes": ["The lowest of the face's empty states lies only 1.21 eV under the vacuum level, and so may reach well outside the face.", "Another cut of this face gives 1.06 J/m²."]}, "run_times": {"this_property": ["The learned potential PET-OMat, first guess at the structure, which DFT may not use (16 atoms): 8 s on 4 vCPUs (AMD EPYC).", "The learned potential PET-OMat, screening and relaxations of candidate slabs, 4 runs: from 84 s (at most 128 atoms, 1 face) to 14 min (at most 128 atoms, 14 faces) on 16 vCPUs (AMD EPYC), summing to 22 min.", "r²SCAN single point, 13 runs (cell with vacuum): from 10 s (48 atoms, 16 k-points) to 2.6 min (160 atoms, 8 k-points) on 16 vCPUs (AMD EPYC), summing to 13 min.", "r²SCAN single point, 7 runs: from 9 s (16 atoms, 4×4×4 k-mesh) to 38 s (48 atoms, 6 k-points, cell with vacuum) on 4 vCPUs (AMD EPYC), summing to 2.4 min.", "r²SCAN relaxation in a fixed cell, 10 runs (cell with vacuum): from 12 s (32 atoms, 9 k-points, 7 steps) to 91 s (144 atoms, 3 k-points, 9 steps) on 16 vCPUs (AMD EPYC), summing to 8.3 min.", "r²SCAN single point with band energies, 5 runs (cell with vacuum): from 21 s (48 atoms, 16 k-points, bands at 12 k-points) to 4.5 min (160 atoms, 8 k-points, bands at 18 k-points) on 16 vCPUs (AMD EPYC), summing to 13 min.", "r²SCAN single point with band energies, 2 runs (16 atoms, bands at 1 k-point): 6 s (25 k-points) and 7 s (36 k-points) on 4 vCPUs (AMD EPYC).", "HSE06 single point with band energies (16 atoms, 25 k-points, bands at 4 k-points): 15 s on 16 vCPUs (AMD EPYC).", "HSE06 single point, 2 runs (cell with vacuum): 1.8 min (32 atoms, 9 k-points) and 11 min (48 atoms, 6 k-points) on 16 vCPUs (AMD EPYC).", "HSE06 single point, 3 runs (96 atoms, 3 k-points, cell with vacuum): 68 to 82 min each on 32 vCPUs (AMD EPYC), summing to 3.6 h.", "Together these used 135 vCPU-hours.", "These runs were for 5 cuts of its faces together."]}}